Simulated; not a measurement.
{"formula": "SnGe7", "space_group": "P-43m", "property": "orbital make-up of the electronic states", "method": {"name": "r²SCAN, with Löwdin's projections of the states", "program": "our DFT code", "known_error": "In our tests on 61 crystals, our DFT code and VASP agreed within 0.05 eV on a centre and 1 point on a share nine times in ten, but another choice of orbitals often changes a share by 10 to 60% of itself, and typically moves a centre by 0.1 eV, or by 0.3 for an early metal's d and 0.7 for a metal's p."}, "notes": ["Our DFT code projects the states on free atoms' orbitals, made orthogonal by Löwdin's method, and our own script averages over energy, so counts and shares are approximate.", "A shell's centre is the mean energy of the middle 80% of its filled states, over all its element's atoms, and its marks are the means around their 10% and 90% points. Its count includes its share of the bonds, so a formally empty shell has one too.", "Energies are from the Fermi level, and states are counted down to −17 eV. A shell may have gaps between its marks, so its centre is a mean and needn't be a level. Weight in a distant band can pull a mark far out, and the centre too.", "Densities of states are of both spins, and are converged to about 5%, except beside narrow peaks and in dips. Those at the Fermi level are averaged over about 0.1 eV, so beside a steep edge they take in its tail.", "The rest of the states lies in shells that aren't named, such as most elements' outer s, or in no orbital, as between the atoms.", "These states are calculated without spin–orbit coupling, which would split Sn 5p.", "The remaining notes are on the crystal's structure and ground state.", "r²SCAN puts grey tin, the reference for Sn, about 0.1 eV per atom too far below white tin, the metal (against the real difference in Mehl et al., arXiv:2010.07168). So a metal's formation energy can be about 0.1 eV too high for each Sn atom, as our fit to measured intermetallics also finds, with a wide scatter. That changes its energy above the hull only where elemental Sn is a competing phase."], "caution": "The crystal's structure or ground state is in some doubt; see the notes after the results.", "values": {"filled_shells": {"Sn 5s": {"electrons_per_atom": 1.3, "centre_eV": -8.05, "lower_mark_eV": -11.2, "upper_mark_eV": -4.3}, "Sn 5p": {"electrons_per_atom": 2.5, "centre_eV": -3.52, "lower_mark_eV": -9.4, "upper_mark_eV": -1.2}, "Ge 4s": {"electrons_per_atom": 1.3, "centre_eV": -9.3, "lower_mark_eV": -11.9, "upper_mark_eV": -5.1}, "Ge 4p": {"electrons_per_atom": 2.7, "centre_eV": -3.75, "lower_mark_eV": -9.0, "upper_mark_eV": -1.4}}, "states_at_the_fermi_level_per_eV_per_atom": 0.006, "mean_states_per_eV_per_atom_in_ranges_from_the_fermi_level": {"−1.5 to 0 eV": 0.22, "−0.3 to 0 eV": 0.037, "0 to 0.3 eV": 0.003, "0 to 1.5 eV": 0.19}, "shares_at_the_fermi_level_percent": {"Ge 4p": 83, "Sn 5p": 15, "Ge 4s": 1, "the rest": 2}, "states_at_the_fermi_level_per_eV_per_atom_of_its_element": {"Sn 5s": 0.0, "Sn 5p": 0.007, "Ge 4s": 0.0, "Ge 4p": 0.005}}, "structure": {"cell": {"a": 5.795}, "sites": [["Sn", "1a", 0, 0, 0], ["Ge", "3c", 0, 0.5, 0.5], ["Ge", "4e", 0.2584, 0.2584, 0.2584]], "relaxed_in": "r²SCAN", "starting_structure": "an ordered model of a disordered alloy, made by putting other elements into a structure from the Materials Project or the Crystallography Open Database and relaxing it with the learned potential PET-OMat"}, "ground_state": {"method": "r²SCAN", "program": "our DFT code", "energy_above_hull_meV_per_atom": 35, "magnetic_order": "none"}, "notes_on_the_results": {"notes": ["Within 1.5 eV of the Fermi level the density of states, per eV and atom and averaged over about 0.1 eV, is highest (0.56) at the upper end of that range. Within 1.5 eV of the Fermi level it is lowest (0.001) at +0.10 eV.", "The remaining notes are on the crystal's structure and ground state.", "The ground state's bands, in r²SCAN, touch or overlap only slightly, and that functional can close a real gap."]}, "run_times": {"this_property": ["Our DFT code, r²SCAN single point with density of states (8 atoms, 6×6×6 k-mesh, 12×12×12 k-mesh for the density of states): 38 s on 4 vCPUs (AMD EPYC)."]}}